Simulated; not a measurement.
{"material": "amorphous As₂₉S₇₁", "family": "selector and phase-change alloys", "design": {"base": "S", "second": "As", "second_percent": 29, "third": null, "third_percent": 0, "fourth": null, "fourth_percent": 0}, "nominal_atomic_percent": {"As": 29.0, "S": 71.0}, "method": "One cell of this glass, which learned potentials quenched from the melt and DFT then relaxed. One cell's values scatter about the glass's. The melts were cooled under a load, which was chosen to bring six trial glasses near their measured densities. So fast a quench leaves more disorder than a real glass has, and the composition may really crystallise or unmix. VASP then calculated the cells in r²SCAN+rVV10 at one k-point, without spin. A cell counts as relaxed if no force is over 0.15 eV/Å. A learned potential proposes how the ions follow a strain or a field, and directions in which it slides are pinned. That can leave one cell's modulus a fifth too high. The moduli are Voigt's averages, an upper bound. Neighbours are counted within 0.4 Å of the sum of their covalent radii but not across four-membered rings, and their means are over the atoms. The mean bond length averages each kind of bond's median. The formation energy is from the elements' crystals and molecules, whose runs had their own cutoff and k-meshes, with no correction. The electrons' responses are plain r²SCAN's. The spectrum is of independent electrons on a finer mesh, with the empty bands raised by HSE06's shift. Tauc's line is fitted where α is 100,000 to 400,000 per cm. The index is at 1550 nm, from that spectrum alone. The index leaves out the defects' absorption, below the Tauc gap or under 0.25 eV in r²SCAN. A nearly gapless cell's index can be a fifth from the others'.", "check_against_measurements": {"summary": "Against measurements on chalcogenide films and glasses, this method's mean error, and its root-mean-square error in a change, were: density 3% low and 4% (32 cases, and 1 with no value); Young's modulus 14% low and 20% (32 cases); index 7% high and 11% (18 cases); dielectric constant κ 4% high and 24% (8 cases, and 2 with no value); Tauc gap 22% low and 29% (27 cases). Over amorphous materials of all sorts, they were 1% high and 2% for 50 bond lengths, and 1% high and 13% for 53 coordination numbers. Between like materials the Tauc gap did no better than predicting no change. There were too few cases to judge dielectric constant κ. No formation energy or thermal conductivity was compared.", "properties": {"density": {"bar": "met", "least_change_taken_as_resolved": "10%"}, "Young's modulus": {"bar": "missed, with an error in a change of 20%, against a bar of 13% and 44% for predicting no change", "least_change_taken_as_resolved": "22%"}, "refractive index": {"bar": "missed, with an error in a change of 11%, against a bar of 3.5% and 22% for predicting no change", "least_change_taken_as_resolved": "13%"}, "mean bond length": {"bar": "missed, with an error in a change of 2.7% among films, against a bar of 2% and 22% for predicting no change", "least_change_taken_as_resolved": "4%"}, "mean coordination number": {"bar": "missed, with an error in a change of 13% (15% among films), against a bar of 10% and 69% for predicting no change", "least_change_taken_as_resolved": "17%"}}, "failed": {"Tauc gap, between like materials": "an error in a change of 29%, against a bar of 9% and 24% for predicting no change"}}, "atoms_in_the_cell": {"As": 30, "S": 73}, "density_g_per_cm3": 2.789, "youngs_modulus_gpa": 12.969, "mean_coordination": 2.291, "mean_bond_length_angstrom": 2.228, "formation_energy_ev_per_atom": -0.018, "refractive_index": 2.314, "tauc_gap_ev": 2.262, "bulk_modulus_gpa": 10.936, "shear_modulus_gpa": 4.979, "hse06_gap_between_levels_at_gamma_ev": 0.409, "failures": ["It gave no response to a field. Its gap in r²SCAN is under 0.25 eV, which is too narrow for a finite field."], "structure_from_the_learned_potential": {"cubic_cell_side_angstrom": 13.834, "positions_angstrom": {"As": [[1.073, 9.104, 11.781], [4.624, 12.556, 7.552], [9.915, 6.647, 6.385], [1.851, 4.146, 11.331], [12.276, 12.621, 11.978], [9.533, 10.088, 5.325], [13.781, 12.097, 1.712], [6.183, 9.284, 6.786], [11.009, 3.596, 0.581], [13.462, 8.282, 9.005], [3.701, 6.076, 1.831], [12.327, 5.576, 2.679], [4.147, 3.081, 3.575], [13.3, 2.412, 12.186], [13.145, 8.414, 1.641], [4.617, 11.439, 4.555], [2.251, 7.071, 6.862], [6.668, 9.169, 2.895], [4.947, 6.129, 12.11], [10.624, 6.185, 10.84], [11.956, 13.035, 8.58], [6.318, 0.705, 9.288], [6.446, 5.479, 3.66], [8.474, 11.776, 9.079], [6.078, 7.527, 9.368], [4.27, 9.641, 12.773], [9.837, 8.98, 1.83], [5.545, 12.574, 0.221], [13.271, 0.585, 5.587], [9.128, 3.194, 9.234]], "S": [[9.952, 10.822, 10.557], [3.08, 6.486, 13.258], [1.467, 13.168, 3.071], [3.496, 3.829, 1.543], [0.679, 7.143, 10.639], [8.761, 7.966, 4.934], [0.161, 6.347, 1.337], [11.923, 7.635, 5.881], [6.348, 3.584, 7.139], [7.433, 1.41, 0.482], [8.702, 5.337, 11.822], [5.968, 6.268, 1.518], [5.823, 11.229, 12.272], [1.409, 2.978, 13.201], [9.517, 7.712, 9.474], [5.948, 8.166, 12.304], [6.573, 13.638, 7.177], [11.39, 9.491, 6.561], [1.318, 8.958, 7.607], [12.626, 3.4, 2.194], [6.387, 3.213, 3.427], [10.462, 5.664, 1.31], [1.244, 6.884, 4.792], [1.085, 4.845, 4.809], [0.474, 12.501, 6.3], [10.456, 10.572, 3.318], [0.942, 5.417, 7.907], [3.021, 9.86, 10.881], [5.956, 7.081, 7.1], [5.432, 9.676, 8.896], [9.027, 2.013, 6.018], [4.313, 9.396, 5.474], [3.655, 10.949, 2.579], [1.669, 13.444, 7.656], [7.742, 13.243, 0.219], [0.306, 2.946, 10.156], [13.622, 4.618, 6.382], [6.718, 11.276, 3.79], [10.659, 0.651, 3.461], [8.827, 0.829, 4.237], [1.116, 9.611, 1.695], [7.836, 9.698, 1.045], [1.055, 11.79, 13.519], [9.932, 12.652, 7.586], [3.266, 0.306, 6.59], [8.835, 3.341, 11.485], [2.62, 0.522, 1.77], [4.349, 0.789, 2.777], [12.189, 4.369, 12.637], [11.383, 13.772, 13.792], [9.876, 4.998, 4.767], [11.432, 0.294, 10.515], [11.737, 13.099, 4.547], [8.949, 9.083, 10.901], [10.893, 10.077, 0.134], [4.56, 13.158, 9.72], [4.159, 6.504, 9.978], [13.648, 10.207, 10.221], [4.391, 4.021, 7.556], [8.013, 13.552, 10.401], [12.993, 0.435, 1.092], [10.85, 4.673, 9.173], [3.587, 2.602, 8.821], [4.383, 5.736, 4.385], [12.337, 1.179, 7.56], [0.592, 13.302, 12.181], [4.653, 0.642, 13.072], [3.833, 3.041, 10.788], [12.147, 8.568, 13.37], [10.532, 3.301, 5.731], [6.294, 1.823, 12.658], [7.627, 4.689, 8.371], [4.555, 9.176, 2.048]]}}, "structure_relaxed_by_dft": {"cubic_cell_side_angstrom": 13.979, "positions_angstrom": {"As": [[1.133, 9.107, 11.814], [4.607, 12.634, 7.724], [10.13, 6.761, 6.32], [1.873, 4.129, 11.432], [12.344, 12.829, 12.001], [9.567, 10.164, 5.495], [13.832, 12.197, 1.621], [6.353, 9.247, 6.918], [11.189, 3.756, 0.542], [13.602, 8.379, 9.046], [3.711, 6.063, 1.624], [12.532, 5.715, 2.65], [4.534, 3.327, 3.566], [13.45, 2.479, 12.379], [13.212, 8.613, 1.771], [4.743, 11.484, 4.809], [2.24, 7.136, 6.995], [6.688, 9.287, 2.943], [5.035, 6.127, 12.183], [10.627, 6.251, 10.896], [12.054, 13.271, 8.663], [6.388, 0.58, 9.501], [6.633, 5.682, 3.501], [8.643, 11.853, 9.087], [6.144, 7.427, 9.493], [4.313, 9.684, 12.818], [9.924, 9.236, 1.967], [5.292, 12.599, 0.139], [13.43, 0.619, 5.684], [9.248, 3.164, 9.358]], "S": [[10.255, 10.892, 10.416], [3.13, 6.451, 13.39], [1.173, 13.574, 2.955], [3.686, 3.789, 1.519], [0.737, 7.186, 10.602], [8.886, 8.076, 4.905], [0.195, 6.634, 1.313], [12.093, 7.798, 5.766], [6.457, 3.455, 7.302], [7.317, 1.295, 0.447], [8.715, 5.339, 11.858], [5.96, 6.455, 1.423], [5.887, 11.268, 12.397], [1.426, 3.077, 13.382], [9.411, 7.801, 9.655], [6.004, 8.185, 12.367], [6.602, 13.679, 7.366], [11.459, 9.522, 6.655], [1.302, 9.077, 7.629], [12.841, 3.542, 2.133], [6.771, 3.446, 3.152], [10.68, 5.835, 1.268], [1.386, 7.028, 4.854], [1.21, 4.994, 4.757], [0.461, 12.656, 6.392], [10.382, 10.854, 3.47], [0.89, 5.418, 7.89], [3.071, 9.914, 10.935], [6.086, 7.041, 7.204], [5.763, 9.644, 9.067], [9.188, 2.129, 6.114], [4.435, 9.415, 5.661], [3.763, 11.143, 2.783], [1.648, 13.545, 7.8], [7.497, 13.25, 0.468], [0.366, 2.822, 10.322], [13.813, 4.723, 6.261], [6.81, 11.342, 3.931], [10.794, 0.693, 3.564], [8.989, 0.864, 4.393], [0.972, 9.974, 1.905], [7.897, 9.848, 1.118], [0.927, 11.923, 13.596], [10.031, 12.934, 7.657], [3.276, 0.282, 6.788], [8.913, 3.345, 11.598], [2.632, 0.487, 1.818], [4.267, 0.492, 2.905], [12.37, 4.493, 12.727], [11.271, 13.89, 13.8], [10.01, 5.09, 4.748], [11.559, 0.42, 10.587], [11.912, 13.275, 4.625], [9.218, 9.265, 11.086], [11.041, 10.421, 0.311], [4.586, 13.211, 9.898], [4.135, 6.525, 10.118], [13.779, 10.242, 10.357], [4.536, 3.982, 7.755], [8.118, 13.513, 10.54], [12.794, 0.446, 0.997], [10.941, 4.683, 9.302], [3.704, 2.57, 9.013], [4.602, 5.5, 4.459], [12.483, 1.253, 7.629], [0.511, 13.517, 12.365], [4.551, 0.57, 13.201], [3.891, 3.054, 10.983], [12.288, 8.934, 13.659], [10.682, 3.405, 5.777], [6.279, 1.608, 12.699], [7.804, 4.635, 8.371], [4.507, 9.359, 2.191]]}}, "run_times": ["melt and quench on a learned NEP in LAMMPS, and an anneal on PET-MAD-S 1.6, 6 runs (97 to 103 atoms): 1,153 to 1,318 s each on 4 vCPUs (AMD EPYC).", "r²SCAN+rVV10 relaxation in VASP, 6 runs (97 to 103 atoms): 674 to 6,137 s each on 16 vCPUs (AMD EPYC, Intel Xeon).", "r²SCAN response to a field in VASP, 3 runs (97 to 103 atoms): 1,452 to 2,047 s each on 16 vCPUs (AMD EPYC).", "r²SCAN+rVV10 force constants in VASP, 2 runs (97 to 103 atoms): 491 to 764 s each on 16 vCPUs (AMD EPYC).", "r²SCAN+rVV10 elastic constants in VASP, 5 runs (97 to 103 atoms): 737 to 6,414 s each on 16 vCPUs (AMD EPYC, Intel Xeon).", "HSE06 levels in VASP, 4 runs (97 to 103 atoms): 135 to 244 s each on 16 vCPUs (AMD EPYC).", "r²SCAN optical spectrum in VASP, 4 runs (97 to 103 atoms): 376 to 727 s each on 16 vCPUs (AMD EPYC, Intel Xeon).", "r²SCAN response to a field in VASP, with no result: 79 s on 16 vCPUs (AMD EPYC).", "r²SCAN+rVV10 force constants in VASP, with no result: 205 s on 16 vCPUs (AMD EPYC).", "r²SCAN+rVV10 elastic constants in VASP, with no result: 618 s on 16 vCPUs (AMD EPYC)."]}